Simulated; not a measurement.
{"formula": "AgInZrBr6", "space_group": "P-31c", "property": "relaxed structure and formation energy", "method": {"name": "r²SCAN+rVV10", "program": "dft"}, "notes": ["A learned potential took the relaxation's first steps, and DFT finished it. No distortion of lower symmetry was looked for, except any that an order of spins or orbitals brings, so the crystal may be unstable against one.", "The hull is built from a list of measured and predicted phases of these elements, in the same method. Most of those were relaxed by a learned potential and then loosely by DFT, which in a few left the potential's cell as it was.", "In our tests the cohesive energies of 22 transition metals missed by 0.4 eV per atom on average, and a compound carries its elements' errors in proportion.", "Our list of phases has no other structure of this formula, so none was compared.", "r²SCAN+rVV10 puts Cu's and Ag's filled d levels too high, so such a compound's gap is typically 1 to 2 eV too narrow, and can close."], "structure": {"cell": {"a": 7.165, "c": 13.224}, "sites": [["Ag", "2c", "1/3", "2/3", 0.25], ["In", "2b", 0, 0, 0], ["Zr", "2d", "2/3", "1/3", 0.25], ["Br", "12i", 0.0223, 0.3826, 0.6328]], "relaxed_in": "r²SCAN+rVV10", "before_relaxation": {"source": "a calculated one from the Alexandria database", "space_group": "P-31c", "cell": {"a": 7.296, "c": 13.864}, "sites": [["Ag", "2c", "1/3", "2/3", 0.25], ["In", "2b", 0, 0, 0], ["Zr", "2d", "2/3", "1/3", 0.25], ["Br", "12i", 0.0254, 0.3832, 0.638]]}}, "values": {"formation_energy_eV_per_atom": -1.117, "energy_above_hull_meV_per_atom": 78, "cohesive_energy_eV_per_atom": 3.42, "band_gap_eV": 1.55, "gap_is_direct": false, "least_direct_gap_eV": 1.66, "density_g_per_cm3": 4.48, "volume_Å3_per_atom": 32.66, "magnetic_order": "none", "dimensions_of_bonding": 3, "is_polar": false, "nearest_neighbours_Å": {"Zr–Br": 2.64, "Ag–Br": 2.85, "In–Br": 3.19}, "neighbours": {"Ag": "6 Br at 2.85 Å [AgBr₆ octahedron, angles 79 to 96°]", "In": "6 Br at 3.19 Å [InBr₆ octahedron]", "Zr": "6 Br at 2.64 Å [ZrBr₆ octahedron, angles 86 to 96°]", "Br": "1 Zr at 2.64 Å, 1 Ag at 2.85 Å (Zr–Br–Ag 98°) and 1 In at 3.19 Å"}, "lowest_mixture_of_other_formulas": [{"formula": "ZrBr4", "space_group": "P2/c", "share_of_atoms": 0.417, "formation_energy_eV_per_atom": -1.583, "structure_is_by_analogy": true}, {"formula": "In2ZrBr6", "space_group": "P2_1/c", "share_of_atoms": 0.25, "formation_energy_eV_per_atom": -1.244, "structure_is_from": "OQMD"}, {"formula": "InBr3", "space_group": "C2/m", "share_of_atoms": 0.222, "formation_energy_eV_per_atom": -1.007, "structure_is_from": "the Materials Project"}, {"formula": "Ag", "share_of_atoms": 0.111}], "energy_above_that_mixture_meV_per_atom": 78}, "notes_on_the_results": {"notes": ["Through its 6 Br, Ag shares edges with 3 Zr, and corners with 6 In. Through its 6 Br, In shares corners with 6 Ag and 6 Zr. Through its 6 Br, Zr shares edges with 3 Ag, and corners with 6 In.", "The formation energy is relative to fcc Ag, fcc In, ω-Zr (lower in r²SCAN+rVV10 than its usual form) and solid Br₂.", "No moments survive from a start with parallel spins.", "The band gap is indirect, from a point near k = (0.33, 0.33, 0.32) to M. The least direct gap lies at Γ. Here k is in the reciprocal axes of the conventional cell."], "on_the_method": {"known_error": "On compounds with a large volume per atom in our tests, it missed measured formation enthalpies by 0.06 eV per atom and volumes by 1.7% on average. Its competing phases and elements may have used any of our builds. Put on one zero, their energies agreed within 0.13 meV per atom in nine of ten, but about one magnetic run in fifty ended in another state."}}, "run_times": {"relaxation_and_ground_state": ["The learned potential PET-MAD, first guess at the structure, which DFT may not use (18 atoms): 8 s on 4 vCPUs (Intel Xeon).", "r²SCAN+rVV10 single point (18 atoms, 32 k-points, spin-polarised): 12 s on 16 vCPUs (Intel Xeon).", "r²SCAN+rVV10 relaxation, 2 runs (18 atoms): 13 s (32 k-points, 6 steps) and 16 s (75 k-points, 2 steps) on 16 vCPUs (Intel Xeon).", "r²SCAN+rVV10 single point with band energies, 2 runs (18 atoms, 32 k-points): 10 s (bands at 16 k-points) and 12 s (bands at 25 k-points) on 16 vCPUs (Intel Xeon).", "Together these used 17 vCPU-minutes."]}}